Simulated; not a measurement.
{"formula": "HfZr3O8", "space_group": "I-42m", "property": "point defect", "of": {"defect": "interstitial Zr"}, "method": {"name": "r²SCAN supercell at one k-point, searched from several starting structures in PBEsol, corrected for its size, and set against HSE06's band edges, with the energies of the states that are stable or nearly so from a larger supercell of 144 atoms", "program": "VASP 6.6.1, with our DFT code for the band edges and the permittivity, and pydefect 0.10.1 for the correction", "known_error": "This sort of defect wasn't checked systematically, but donors' levels deeper than 0.1 eV were 0.4 eV from measured ones on average, and anion vacancies' 0.6 eV; formation energies were 0.5 eV off for Schottky and Frenkel pairs, nearly all in halides, and a like calculation of neutral oxygen vacancies was 0.8 eV off; those tests had no larger supercell."}, "notes": ["Charges from +4 to 0 were calculated, in a supercell of 60 atoms whose images lie 9.6 Å apart. There, at one mean-value k-point, away from Γ, VASP relaxed 18 defect structures with PBEsol, and then, with r²SCAN, the best at each charge that the defect held. A relaxation stops, often at its first step in the second functional, once it is predicted to gain under 4 meV more in the first or 8 meV in the second, and that gain is counted. One that runs out of steps may have up to 50 meV left. The size correction (after Kumagai and Oba) uses a static permittivity of 18 to 86 by axis.", "The remaining notes are on the crystal's structure and ground state.", "The gap in r²SCAN is typically 20 to 30% too narrow, by our tests."], "caution": "Some of these results are doubtful; see the notes after them.", "structure": {"cell": {"a": 5.084, "c": 10.444}, "sites": [["Hf", "2a", 0, 0, 0], ["Zr", "2b", 0, 0, 0.5], ["Zr", "4d", 0, 0.5, 0.25], ["O", "8i", 0.2487, 0.2487, 0.098], ["O", "8i", 0.2501, 0.2501, 0.8487]], "relaxed_in": "r²SCAN", "starting_structure": "an ordered model of a disordered alloy, made by putting other elements into a structure from the Materials Project or the Crystallography Open Database and relaxing it with the learned potential PET-OMat"}, "values": {"host_band_gap_eV": 5.83, "stable_charges": [4, 2, 1, 0], "further_charges_may_be_stable": true, "transition_levels": [{"charges": "+4/+2", "above_valence_band_eV": 3.63, "below_conduction_band_eV": 2.2}, {"charges": "+2/+1", "above_valence_band_eV": 4.07, "below_conduction_band_eV": 1.76}, {"charges": "+1/0", "above_valence_band_eV": 4.24, "below_conduction_band_eV": 1.58}], "formation_energy_with_fermi_level_at_valence_band_top_eV": {"+4": -11.82, "+3": -8.16, "+2": -4.57, "+1": -0.5, "0": 3.74}, "formation_energy_with_fermi_level_in_mid_gap_eV": -0.16, "growth_for_these_energies": {"favours_the_defect": "most", "chemical_potentials_from_elements_at_0_K_eV": {"Zr": -0.4}, "in_equilibrium_with": ["the phases into which the crystal would decompose, in its place", "solid HfO₂ from the Materials Project", "solid ZrO (structure by analogy)"]}, "opposite_growth": {"chemical_potentials_from_elements_at_0_K_eV": {"Zr": -9.03}, "in_equilibrium_with": ["the phases into which the crystal would decompose, in its place", "O₂ gas at 1000 K and 1 bar", "solid HfO₂ from the Materials Project"], "adds_to_formation_energy_eV": 8.63}, "unpaired_electrons": {"+4": 0, "+2": 0, "+1": 1, "0": 0}, "capture_of_a_carrier": {"charge_before": 2, "captures": "hole", "zero_phonon_line_eV": 3.59, "relaxation_energy_eV": 0.62, "mean_phonon_energy_meV": 65, "huang_rhys_factor": 9.6, "classical_barrier_to_nonradiative_capture_eV": 3.56, "emission_peak_if_radiative_eV": 2.97, "emission_width_at_300_K_eV": 0.51}}, "ground_state": {"method": "r²SCAN", "program": "our DFT code", "energy_above_hull_meV_per_atom": 32, "magnetic_order": "none"}, "notes_on_the_results": {"notes": ["Aligned by the mean electrostatic potential, HSE06's valence-band top lies 0.71 eV below r²SCAN's, and its conduction-band bottom 0.41 eV above r²SCAN's, whose gap is 4.71 eV with the supercell's settings. These values leave out spin–orbit coupling, which hardly changes the ground state's gap. Unless it is said below, a deep level stays put while those edges move, so its depth changes by that edge's shift.", "With r²SCAN, VASP also relaxed the states that are stable or nearly so in a larger supercell, of 144 atoms whose images lie 12.0 Å apart, and corrected them likewise. That changed their energies by −0.34 eV at +4, 0.00 eV at +3, +0.14 eV at +2, +0.10 eV at +1 and +0.07 eV at 0. The results include those changes, while the structures, the relaxation that follows a capture and any other state's energy are the first cell's. Counting from the valence-band top, the first cell alone gave (+4/+3) at 3.32 eV; (+3/+2) at 3.45 eV; (+2/+1) at 4.11 eV; (+1/0) at 4.27 eV. A still larger cell might move the formation energy by up to as much again, either way.", "The level (+4/+2) takes more than one electron at once, but there the charge +3 lies 0.04 eV higher, so near that a negative U isn't shown.", "At a charge of +4, it has 8 O at 2.07 to 2.30 Å. At a charge of +2, it has 8 O at 2.21 to 2.29 Å. At a charge of +1, with one unpaired electron and 68% of the atoms' spin on two Zr, it has 8 O at 2.20 to 2.31 Å. At a charge of 0, it has 8 O at 2.22 to 2.32 Å.", "These energies put the crystal 32 meV per atom above its competing phases of other formulas, so it is taken as level with them, which narrows the chemical potentials' range or fixes them. From its element at 0 K, whatever else that would form, it costs 0.39 eV less.", "At a charge of +2 the defect can capture a hole from the valence-band top, which frees 3.59 eV. The atoms then move, by 1.3 amu^½ Å in mass-weighted distance, and give 0.62 eV to phonons, so the emission peaks at 2.97 eV. Of that relaxation, 0.31 eV is the correction for the cell's size, mostly for the ions' polarisation beyond it. The motion and its forces are only those within the cell. By the forces that set off that motion, the phonons' mean energy is 65 meV, and so the Huang–Rhys factor is 9.6. That makes the band 0.47 eV wide at half its height in the cold, and 0.51 eV at 300 K. The two states' parabolas cross 3.6 eV up, which is the classical barrier to capture without light. Any error in HSE06's gap passes into these energies. This capture is at the level (+3/+2), 3.59 eV above the valence-band top and 2.24 eV below the conduction-band bottom. That isn't among the levels above, since the state at a charge of +3 misses being stable by 0.04 eV where it comes nearest. In that state, with one unpaired electron and 50% of the atoms' spin on one Zr, it has 8 O at 2.17 to 2.28 Å. Stiff modes rule the phonons' mean energy, so the Huang–Rhys factor is a lower bound. The hole is taken from its band's edge, though by this method it first traps itself in this crystal, by 0.64 eV, which would lower the zero-phonon line by as much. In our tests in GaN, this method's emission peaks were 0.15 to 0.9 eV too low.", "Where Zr has a partly filled d or f shell, its levels are less sure, since r²SCAN misplaces such a shell. No run was made at a negative charge, since the search stops where PBEsol shows no level of the defect's own for more electrons, so such a state isn't ruled out.", "O₂ is taken as no richer than at 1000 K and 1 bar, and all else is at 0 K. With the Fermi level less than 2.96 eV above the valence-band top its energy is below zero, so it would form until it had pushed the Fermi level back.", "The size correction reaches 2.6 eV in the first supercell, so the energy at a charge of +4 and +3 is less sure. The charge +1 is stable by only 0.09 eV, which is within this method's error, so it may not be stable at all. Each charge's spin was chosen in PBEsol, at a k-point that splits degenerate levels, so a higher one may be the true one. Only its likeliest places were calculated, so a lower one may have been missed. Only the nearest neighbours are listed, so longer bonds may be left out. HSE06 often makes so wide a gap too narrow, by a few tenths of an eV or, in the widest, by over 2 eV, so levels may lie further from one edge or both than is given, and one just inside the true gap may be missed. The edges' error also passes into the formation energies of charged states, and of those with a shallow or localised carrier."]}, "run_times": {"this_property": ["Our DFT code, HSE06 single point with band energies (12 atoms, 75 k-points, bands at 7 k-points): 78 s on 16 vCPUs (AMD EPYC).", "Our DFT code, r²SCAN single point with band energies (12 atoms, 147 k-points, bands at 4 k-points): 10 s on 4 vCPUs (AMD EPYC).", "Our DFT code, r²SCAN DFPT Γ-point phonons, permittivity and Born charges with their ground state (12 atoms, 75 k-points, 75-point k-mesh for the density and further k-points of its own for the field's response): 21 s on 16 vCPUs (AMD EPYC).", "pydefect, finite-size charge corrections, 24 runs: 1 to 3 s each on 4 vCPUs (AMD EPYC), summing to 50 s.", "Its runs, timed or not, include those on the perfect crystal, and any on an element, but not those behind its hull of competing phases."]}}